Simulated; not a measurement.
{"formula": "ZrNb14W", "space_group": "Cmmm", "property": "relaxed structure and formation energy", "method": {"name": "r²SCAN", "program": "dft", "known_error": "On alloys and other crystals with few anions or none in our tests, it missed measured formation enthalpies by 0.05 eV per atom and volumes by 1.5% on average. Its competing phases and elements may have used any of our builds. Put on one zero, their energies agreed within 0.13 meV per atom in nine of ten, but about one magnetic run in fifty ended in another state."}, "notes": ["A learned potential took the relaxation's first steps, and DFT finished it. No distortion of lower symmetry was looked for, except any that an order of spins or orbitals brings, so the crystal may be unstable against one.", "The values with spin–orbit coupling rest on a further run, with no atom moved. All the others leave it out.", "The hull is built from a list of measured and predicted phases of these elements, in the same method. Most of those were relaxed by a learned potential and then loosely by DFT, which in a few left the potential's cell as it was.", "In our tests the cohesive energies of 22 transition metals missed by 0.4 eV per atom on average, and a compound carries its elements' errors in proportion.", "The states at the Fermi level are averaged over about 0.1 eV.", "A label such as Nb1 counts that element's sites, in the structure's order.", "The formation energy is relative to ω-Zr (lower in r²SCAN than its usual form), bcc Nb and bcc W.", "Our list of phases has no other structure of this formula, so none was compared."], "structure": {"cell": {"a": 6.629, "b": 9.37, "c": 9.32}, "sites": [["Zr", "2a", 0, 0, 0], ["Nb", "2c", 0.5, 0, 0.5], ["Nb", "2d", 0, 0, 0.5], ["Nb", "4e", 0.25, 0.25, 0], ["Nb", "4f", 0.25, 0.25, 0.5], ["Nb", "8n", 0, 0.2483, 0.249], ["Nb", "8o", 0.2579, 0, 0.2514], ["W", "2b", 0.5, 0, 0]], "relaxed_in": "r²SCAN", "before_relaxation": {"source": "a calculated one from the Alexandria database", "space_group": "Cmmm", "cell": {"a": 6.641, "b": 9.47, "c": 9.318}, "sites": [["Zr", "2a", 0, 0, 0], ["Nb", "2c", 0.5, 0, 0.5], ["Nb", "2d", 0, 0, 0.5], ["Nb", "4e", 0.25, 0.25, 0], ["Nb", "4f", 0.25, 0.25, 0.5], ["Nb", "8n", 0, 0.2483, 0.2496], ["Nb", "8o", 0.258, 0, 0.2514], ["W", "2b", 0.5, 0, 0]]}}, "values": {"formation_energy_eV_per_atom": 0.028, "energy_above_hull_meV_per_atom": 41, "cohesive_energy_eV_per_atom": 6.45, "band_gap_eV": 0.0, "states_at_fermi_level_per_eV_per_atom": 1.36, "unenhanced_sommerfeld_coefficient_mJ_per_K2_per_mol_of_atoms": 3.2, "density_g_per_cm3": 9.04, "volume_Å3_per_atom": 18.09, "magnetic_order": "none", "formation_energy_with_spin_orbit_eV_per_atom": 0.03, "band_gap_with_spin_orbit_eV": 0.0, "states_at_fermi_level_with_spin_orbit_per_eV_per_atom": 1.36, "dimensions_of_bonding": 3, "is_polar": false, "nearest_neighbours_Å": {"Nb–Nb": 2.82, "Nb–W": 2.84, "Zr–Nb": 2.87}, "neighbours": {"Zr": "12 Nb (4 at 2.87, 4 at 2.90 and 4 at 3.29 Å) and 2 W at 3.31 Å", "Nb1, Nb2 and Nb4": "14 Nb (8 at 2.82 to 2.88 and 6 at 3.29 to 3.32 Å)", "Nb3": "10 Nb (4 at 2.85 and 6 at 3.31 Å), 2 Zr at 2.87 Å and 2 W at 2.87 Å", "Nb5": "12 Nb (8 at 2.85 to 2.89 and 4 at 3.30 to 3.32 Å), 1 Zr at 3.29 Å and 1 W at 3.31 Å", "Nb6": "12 Nb at 2.82 to 3.42 Å, 1 W at 2.84 Å and 1 Zr at 2.90 Å", "W": "12 Nb (4 at 2.84, 4 at 2.87 and 4 at 3.31 Å) and 2 Zr at 3.31 Å"}, "lowest_mixture_of_other_formulas": [{"formula": "Nb", "share_of_atoms": 0.875}, {"formula": "ZrW2", "space_group": "Fd-3m", "share_of_atoms": 0.094, "formation_energy_eV_per_atom": -0.135, "structure_is_from": "the Materials Project"}, {"formula": "Zr", "share_of_atoms": 0.031}], "energy_above_that_mixture_meV_per_atom": 41}, "notes_on_the_results": {"notes": ["No lower state came from starting with parallel or opposed spins."]}, "run_times": {"relaxation_and_ground_state": ["The learned potential PET-MAD, first guess at the structure, which DFT may not use (16 atoms): 10 s on 4 vCPUs (AMD EPYC).", "r²SCAN single point, 2 runs (16 atoms): 10 s (108 k-points, light settings) and 15 s (32 k-points, spin-polarised) on 4 vCPUs (AMD EPYC).", "r²SCAN single point, 12 runs (16 atoms): from 9 s (108 k-points, spin-polarised, light settings) to 22 s (768 k-points) on 16 vCPUs (AMD EPYC), summing to 2.5 min.", "r²SCAN relaxation, 2 runs (16 atoms): 20 s (144 k-points, 8 steps) and 27 s (768 k-points, 5 steps) on 16 vCPUs (AMD EPYC).", "r²SCAN single point with band energies (16 atoms, 144 k-points, bands at 140 k-points): 20 s on 16 vCPUs (AMD EPYC).", "r²SCAN single point with density of states (16 atoms, 90 k-points, 720-point k-mesh for the density of states): 13 s on 16 vCPUs (AMD EPYC).", "r²SCAN+SOC single point with density of states (16 atoms, 90 k-points, 720-point k-mesh for the density of states): 50 s on 16 vCPUs (AMD EPYC).", "Together these used 78 vCPU-minutes."]}}